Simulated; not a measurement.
{"formula": "Cu3TaSe2S2", "space_group": "Cmm2", "property": "shifts of the vibrations at Γ with pressure", "method": {"name": "harmonic modes at Γ, from force constants by perturbation theory in r²SCAN, in cells with 2% less and more volume, with the shape and atoms relaxed", "program": "The DFT code, with our own scripts for the modes and their slopes", "known_error": "In our tests on 14 insulators without moments, half of 62 measured slopes, all under 10 cm⁻¹ per GPa, were met within 0.4, and nine in ten within 1.1."}, "notes": ["A Grüneisen parameter is −d ln ν/d ln V, and a slope is that times the frequency over the bulk modulus, both at zero pressure and 0 K.", "In our tests, two codes' Grüneisen parameters differed by up to 0.15 for lines above 170 cm⁻¹, and mostly by up to 0.4 for those from 90 to 150, and none under 90 was compared. For a line near 90 cm⁻¹ that pressure softens fast, they were −5.9 and −4.4.", "Polar modes are taken at their transverse frequencies.", "The values leave out spin–orbit coupling.", "The remaining notes are on the crystal's structure and ground state.", "r²SCAN puts Cu's and Ag's filled d levels too high, so such a compound's gap is typically 0.6 to 1.1 eV too narrow, and can close."], "structure": {"cell": {"a": 7.772, "b": 8.015, "c": 5.574}, "sites": [["Cu", "2a", 0, 0, 0], ["Cu", "4c", 0.25, 0.25, 0.4826], ["Ta", "2a", 0, 0, 0.4961], ["Se", "4d", 0.258, 0, 0.7446], ["S", "4e", 0, 0.2335, 0.2534]], "relaxed_in": "r²SCAN", "starting_structure": "a calculated one from the Materials Project"}, "values": {"highest_mode_slope_cm-1_per_GPa": -0.2, "highest_mode_gruneisen_parameter": -0.02, "least_gruneisen_parameter_of_modes_from_50_cm-1": -0.2, "modes": [{"frequency_cm-1": 79, "symmetry": "B1", "allowed_in": "Raman and infrared", "gruneisen_parameter": -0.2, "slope_cm-1_per_GPa": -0.4, "kinetic_energy_and_motion": "Cu 68%, Se 28%"}, {"frequency_cm-1": 81, "symmetry": "A2", "allowed_in": "Raman", "gruneisen_parameter": -0.1, "slope_cm-1_per_GPa": -0.2, "kinetic_energy_and_motion": "Cu 74%, Se 20%"}, {"frequency_cm-1": 83, "symmetry": "B2", "allowed_in": "Raman and infrared", "gruneisen_parameter": 0.0, "slope_cm-1_per_GPa": 0.1, "kinetic_energy_and_motion": "Cu 83%"}, {"frequency_cm-1": 118, "symmetry": "B1", "allowed_in": "Raman and infrared", "gruneisen_parameter": 1.1, "slope_cm-1_per_GPa": 3.1, "kinetic_energy_and_motion": "Cu 64%, Ta 27%"}, {"frequency_cm-1": 120, "symmetry": "B2", "allowed_in": "Raman and infrared", "gruneisen_parameter": 0.9, "slope_cm-1_per_GPa": 2.8, "kinetic_energy_and_motion": "Cu 52%, Ta 39%"}, {"frequency_cm-1": 120, "symmetry": "A1", "allowed_in": "Raman and infrared", "gruneisen_parameter": 1.0, "slope_cm-1_per_GPa": 3.0, "kinetic_energy_and_motion": "Cu 60%, Ta 32%"}, {"frequency_cm-1": 153, "symmetry": "B1", "allowed_in": "Raman and infrared", "gruneisen_parameter": 1.2, "slope_cm-1_per_GPa": 4.6, "kinetic_energy_and_motion": "Cu 60%, Se 30%"}, {"frequency_cm-1": 153, "symmetry": "A1", "allowed_in": "Raman and infrared", "gruneisen_parameter": 1.1, "slope_cm-1_per_GPa": 4.2, "kinetic_energy_and_motion": "Se 48%, Cu 41%"}, {"frequency_cm-1": 157, "symmetry": "B2", "allowed_in": "Raman and infrared", "gruneisen_parameter": 1.2, "slope_cm-1_per_GPa": 4.8, "kinetic_energy_and_motion": "Se 48%, Cu 39%"}, {"frequency_cm-1": 159, "symmetry": "A2", "allowed_in": "Raman", "gruneisen_parameter": 1.8, "slope_cm-1_per_GPa": 7.2, "kinetic_energy_and_motion": "Se 78%, Cu 22%"}, {"frequency_cm-1": 167, "symmetry": "B1", "allowed_in": "Raman and infrared", "gruneisen_parameter": 2.1, "slope_cm-1_per_GPa": 8.8, "kinetic_energy_and_motion": "Se 50%, Cu 46%"}, {"frequency_cm-1": 172, "symmetry": "B2", "allowed_in": "Raman and infrared", "gruneisen_parameter": 2.02, "slope_cm-1_per_GPa": 8.6, "kinetic_energy_and_motion": "Cu 76%"}, {"frequency_cm-1": 179, "symmetry": "A1", "allowed_in": "Raman and infrared", "gruneisen_parameter": 1.65, "slope_cm-1_per_GPa": 7.3, "kinetic_energy_and_motion": "Cu 54%, Se 45%"}, {"frequency_cm-1": 241, "symmetry": "B2", "allowed_in": "Raman and infrared", "gruneisen_parameter": 1.67, "slope_cm-1_per_GPa": 10.0, "kinetic_energy_and_motion": "S 84%, Cu 16%; stretches Cu–S"}, {"frequency_cm-1": 254, "symmetry": "B1", "allowed_in": "Raman and infrared", "gruneisen_parameter": 1.39, "slope_cm-1_per_GPa": 8.7, "kinetic_energy_and_motion": "S 72%, Cu 22%; stretches Cu–S"}, {"frequency_cm-1": 260, "symmetry": "A1", "allowed_in": "Raman and infrared", "gruneisen_parameter": 0.96, "slope_cm-1_per_GPa": 6.2, "kinetic_energy_and_motion": "S 71%, Se 19%; stretches Cu–S"}, {"frequency_cm-1": 261, "symmetry": "A2", "allowed_in": "Raman", "gruneisen_parameter": 1.25, "slope_cm-1_per_GPa": 8.1, "kinetic_energy_and_motion": "S 94%; stretches Cu–S"}, {"frequency_cm-1": 273, "symmetry": "A1", "allowed_in": "Raman and infrared", "gruneisen_parameter": 0.29, "slope_cm-1_per_GPa": 1.9, "kinetic_energy_and_motion": "Se 56%, S 22%, Ta 18%"}, {"frequency_cm-1": 288, "symmetry": "B1", "allowed_in": "Raman and infrared", "gruneisen_parameter": 0.22, "slope_cm-1_per_GPa": 1.6, "kinetic_energy_and_motion": "Se 53%, Ta 36%"}, {"frequency_cm-1": 405, "symmetry": "B2", "allowed_in": "Raman and infrared", "gruneisen_parameter": 0.06, "slope_cm-1_per_GPa": 0.6, "kinetic_energy_and_motion": "S 81%, Ta 17%; stretches Ta–S"}, {"frequency_cm-1": 411, "symmetry": "A1", "allowed_in": "Raman and infrared", "gruneisen_parameter": -0.02, "slope_cm-1_per_GPa": -0.2, "kinetic_energy_and_motion": "S 90%; stretches Ta–S"}], "bulk_modulus_GPa": 40, "percent_change_of_axes_for_1_percent_of_volume": {"a": 0.29, "b": 0.37, "c": 0.34}}, "ground_state": {"method": "r²SCAN", "program": "dft", "energy_above_hull_meV_per_atom": 0, "magnetic_order": "none"}, "notes_on_the_results": {"notes": ["A separate calculation of its harmonic spectrum, by frozen waves, found no imaginary mode at its own wavevectors."]}, "run_times": {"this_property": ["r²SCAN relaxation in a fixed cell, 6 runs (8 atoms, 240 k-points): from 11 s (1 step) to 22 s (5 steps) on 16 vCPUs (AMD EPYC), summing to 93 s.", "r²SCAN DFPT Γ-point phonons with their ground state, 3 runs (8 atoms, 96 k-points): 22 to 42 s each on 16 vCPUs, summing to 91 s.", "Together these used 49 vCPU-minutes."]}}